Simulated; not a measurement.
{"formula": "Ba2LaCu6", "space_group": "P6/mmm", "property": "electric field gradients and quadrupole couplings", "method": {"name": "r²SCAN", "program": "dft", "known_error": "In our tests on 74 crystals, 83 quadrupole couplings of various elements lay typically 10% from the measured ones, and within 25% four times in five, though small ones can be far off."}, "notes": ["The gradients are for atoms at rest. Vzz is the tensor's principal value of largest size. A coupling is the size of eQVzz/h, for the isotope's tabulated quadrupole moment Q (Stone, IAEA, INDC(NDS)-0833, 2021)."], "caution": "Some of these results are doubtful; see the notes after them.", "values": {"sites": {"Ba": {"Vzz_1e21_V_per_m2": -1.06, "asymmetry": 0.0, "isotope": "137Ba", "quadrupole_coupling_size_MHz": 6.04, "highest_NQR_line_MHz": 3.02}, "La": {"Vzz_1e21_V_per_m2": -8.17, "asymmetry": 0.0, "isotope": "139La", "quadrupole_coupling_size_MHz": 40.7, "highest_NQR_line_MHz": 8.72}, "Cu": {"Vzz_1e21_V_per_m2": 4.88, "asymmetry": 0.21, "Vzz_axis": "along c", "isotope": "63Cu", "quadrupole_coupling_size_MHz": 25.9, "highest_NQR_line_MHz": 13.1}}}, "structure": {"cell": {"a": 7.565, "c": 4.194}, "sites": [["Ba", "2c", "1/3", "2/3", 0], ["La", "1a", 0, 0, 0], ["Cu", "6k", 0.3249, 0, 0.5]], "relaxed_in": "r²SCAN", "starting_structure": "a guess, made by putting other elements into a known structure and scaling its cell"}, "ground_state": {"method": "r²SCAN", "program": "dft", "energy_above_hull_meV_per_atom": 80, "magnetic_order": "none"}, "notes_on_the_results": {"notes": ["By Löwdin's projections, Cu's d orbitals hold 9.78 electrons, and dxy + dx²−y² − (dxz + dyz)/2 − dz² is 0.00, with z along the axis of Vzz. These counts move charge from anions to cations, so they compare only between sites with like neighbours, and to about 0.03 electron. A positive imbalance makes Vzz more positive, but uneven p orbitals, which aren't counted, often outweigh it.", "At Ba and La, a coarser mesh of k-points may change the gradient by up to a quarter, or by 0.04 × 10²¹ V/m² where it is small."]}, "run_times": {"this_property": ["r²SCAN single point with electric field gradients (9 atoms, 2,420 k-points): 16 s on 16 vCPUs (AMD EPYC).", "r²SCAN single point with electric field gradients (9 atoms, 1,215 k-points): 30 s on 4 vCPUs (AMD EPYC).", "r²SCAN single point (9 atoms, 588 k-points): 26 s on 4 vCPUs (AMD EPYC).", "Together these used 8.0 vCPU-minutes."]}}